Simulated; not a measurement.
{"formula": "La2Ru2I", "space_group": "P6_3/mmc", "property": "Bader charges", "method": {"name": "r²SCAN+rVV10, with Bader's analysis of the density", "program": "our DFT code", "known_error": "In our tests on over 100 crystals, our DFT code's and VASP's mean charges of an element differed by 0.01 e in the median, and by about 0.3 e at most, in perchlorates, where our DFT code's match a calculation with all the electrons."}, "notes": ["A Bader charge is not an oxidation state: in a salt it's usually smaller, and in an alloy it also counts how the atoms share the space.", "Our own script averages the atoms' charges, and gives any maximum of the density on a bond between two like atoms of a non-metal or metalloid to those atoms.", "Electrons between the atoms, as in an electride, count as an atom's unless the density has a maximum there.", "The values leave out spin–orbit coupling.", "The remaining notes are on the crystal's structure and ground state.", "The magnetic orders were compared without spin–orbit coupling, which is strong on Ru, and can change which is lowest.", "r²SCAN+rVV10 can give a metal moments that are too large, or that the real one lacks, and can choose the wrong order."], "caution": "The crystal's structure or ground state is in some doubt; see the notes after the results.", "structure": {"cell": {"a": 4.315, "c": 17.721}, "sites": [["La", "4e", 0, 0, 0.1063], ["Ru", "4f", "1/3", "2/3", 0.5059], ["I", "2c", "1/3", "2/3", 0.25]], "relaxed_in": "r²SCAN+rVV10", "starting_structure": "a calculated one from the Materials Project"}, "values": {"mean_charges_e": {"La": 1.46, "Ru": -1.06, "I": -0.81}, "mean_basin_volumes_Å3": {"La": 24.4, "Ru": 24.2, "I": 45.6}}, "ground_state": {"method": "r²SCAN+rVV10", "program": "our DFT code", "energy_above_hull_meV_per_atom": 1, "magnetic_order": "ferromagnetic", "kind_of_order_is_decided_in_this_method": false}, "notes_on_the_results": {"notes": ["The remaining notes are on the crystal's structure and ground state.", "The magnetic order is undecided, since the lowest states are too close to rank with confidence."]}, "run_times": {"this_property": ["Our DFT code, r²SCAN+rVV10 single point with Bader charges (10 atoms, 432 k-points, spin-polarised): 43 s on 16 vCPUs (Intel Xeon)."]}}